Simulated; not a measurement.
{"formula": "Pr3Si2", "space_group": "P4/mbm", "property": "plasma frequency and Fermi velocity", "method": {"name": "r²SCAN", "program": "Our DFT code and BoltzTraP2 26.3.1", "known_error": "In our tests on 28 metals, its plasma frequencies missed the measured ones by 13% in the median and were mostly too high, most of all in the magnets Fe and FeSn, at 1.7 and 2.6 times the measured."}, "notes": ["BoltzTraP2 interpolated the bands from 899 irreducible k-points. The sums over the Fermi surface are at 300 K, without spin–orbit coupling, averaged over magnetic domains. The plasma frequency is Drude's, unscreened. All electrons are taken to have one mean free path λ, which isn't calculated. Correlations that make electrons heavier are left out.", "These are the figures of the magnetic order that is given, and can change much with that order.", "The remaining notes are on the crystal's structure and ground state.", "Pr is calculated as trivalent, with its 4f electrons held in the core, so their moment and levels are left out. Its PAW file is pslibrary's, regenerated with an added f projector that was set by agreement with VASP."], "caution": "The crystal's structure or ground state is in some doubt; see the notes after the results.", "values": {"plasma_frequency_eV": 2.05, "rms_fermi_velocity_1e5_m_per_s": 2.52, "resistivity_times_mean_free_path_1e-16_ohm_m2": 32.1, "lowest_plasma_frequency_eV": 2.04, "highest_plasma_frequency_eV": 2.09, "resistivity_times_mean_free_path_along_best_axis_1e-16_ohm_m2": 30.4, "resistivity_times_mean_free_path_along_worst_axis_1e-16_ohm_m2": 33.1, "spin_polarisation_of_current_percent": 34}, "structure": {"cell": {"a": 7.865, "c": 4.402}, "sites": [["Pr", "2a", 0, 0, 0], ["Pr", "4h", 0.1767, 0.6767, 0.5], ["Si", "4g", 0.3903, 0.8903, 0]], "relaxed_in": "r²SCAN", "starting_structure": "a calculated one from the Materials Project"}, "ground_state": {"method": "r²SCAN", "program": "our DFT code", "energy_above_hull_meV_per_atom": 0, "magnetic_order_without_4f_moments": "ferromagnetic"}, "notes_on_the_results": {"notes": ["The plasma frequency is 2.04 eV in the ab plane and 2.09 along c, with a root mean square of 2.05.", "The resistivity times λ is 33.1 × 10⁻¹⁶ Ω m² in the ab plane and 30.4 along c, with a harmonic mean of 32.1.", "The mean plasma frequency is 1.68 eV for the majority spin and 1.18 eV for the minority spin, which add in squares. In these sums the two spins have 0.47 and 0.22 states per eV and atom, with root-mean-square velocities of 2.50 and 2.55 × 10⁵ m/s. With one relaxation time, the current's spin polarisation is 34%, in favour of the majority spin.", "The remaining notes are on the crystal's structure and ground state.", "DFT often gives a metal weak moments, outside its 4f shells, that the real one lacks, so this one's may not be real.", "In its magnetic order, a distortion shifts atoms by up to 0.01 Å, which is averaged out in the structure that is given."]}, "run_times": {"this_property": ["Our DFT code, r²SCAN single point with band energies, 7 runs (10 atoms, 350 k-points, spin-polarised): from 76 s (bands at 320 k-points) to 99 s (bands at 899 k-points) on 16 vCPUs (AMD EPYC), summing to 9.6 min.", "BoltzTraP2, band interpolation and Boltzmann transport, 4 runs (10 atoms, 20 bands): from 4 s (60 irreducible k-points) to 8 s (899 irreducible k-points) on 4 vCPUs (AMD EPYC), summing to 21 s.", "Together these used 2.6 vCPU-hours."]}}